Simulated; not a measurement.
{"series": "dissociative adsorption, as the site's atoms change (reaction: GeH₄(g) → GeH₃* + H*; crystal: Si; face: (001)-2×1 with rebonded SB steps; cover of the other sites: H; site: two neighbouring rebonded atoms at a step's foot)", "what_changes": "the site's atoms", "about": "These values are gathered from the members' own records, and the series may have further members that aren't given here. A pair of members is compared in the methods that have both. The methods disagree on it if two put it in opposite orders, each by more than any stated margin, and it's otherwise too close to tell if one is within that margin. Signs are counted likewise. A percentage is null where the mean size is within the margin. Agreement between methods doesn't show that they're right.", "quantities": [{"quantity": "the barrier from the lowest earlier minimum on the surface to the saddle, in eV", "methods_and_checks": ["Plane-wave PAW DFT on slabs in the DFT code, with no zero-point terms. A learned potential proposed the structures, r²SCAN+rVV10 converged them, and any other method is a single point on those. This sort of step missed our check against measurements. Against 3 measured activation energies of hydrides' and HCl's sticking on Si(001) and Ge(001), with zero-point terms added and the lowest of our mechanisms for each, r²SCAN+rVV10 was off by 0.33 eV on average (98% of their mean size), and too low in each. On the same structures the error was 0.26 eV (77%) in HSE06-D3(BJ), 0.21 eV (62%) in rev-vdW-DF2, 0.19 eV (57%) in RPBE. An apparent activation energy of sticking is only a rough measure of the saddle's energy from the gas. RPBE has no dispersion term, so can put a state that dispersion binds, as it does a large adsorbed molecule, far too high. The methods' agreement is therefore also counted without it."], "members": [{"member": "at two neighbouring rebonded atoms at a step's foot (bare Ge and bare Ge)", "r²SCAN+rVV10": 0.11, "HSE06-D3(BJ)": 0.16, "rev-vdW-DF2": 0.14, "RPBE": 0.13}, {"member": "at two neighbouring rebonded atoms at a step's foot (bare Si and bare Ge)", "r²SCAN+rVV10": 0.1, "HSE06-D3(BJ)": 0.16, "rev-vdW-DF2": 0.12, "RPBE": 0.09}, {"member": "at two neighbouring rebonded atoms at a step's foot (bare Si and bare Si)", "note": "Its own record lists a doubt.", "r²SCAN+rVV10": 0.15, "HSE06-D3(BJ)": 0.09, "rev-vdW-DF2": 0.09, "RPBE": 0.11}], "agreement": {"margin": 0.03, "all methods but RPBE": {"on_each_member's_sign": {"agree": 3, "disagree": 0}, "on_each_pair's_order": {"agree": 0, "disagree": 2, "too_close_to_tell": 1}}, "all methods": {"on_each_member's_sign": {"agree": 3, "disagree": 0}, "on_each_pair's_order": {"agree": 0, "disagree": 2, "too_close_to_tell": 1}}, "HSE06-D3(BJ) against r²SCAN+rVV10": {"on_each_member's_sign": {"agree": 3, "disagree": 0}, "on_each_pair's_order": {"agree": 0, "disagree": 2, "too_close_to_tell": 1}, "mean_difference": 0.0167, "mean_absolute_difference_as_percent_of_the_mean_size": 47.2, "mean_absolute_difference_in_changes_between_members_as_percent_of_their_mean_size": 240.0}, "rev-vdW-DF2 against r²SCAN+rVV10": {"on_each_member's_sign": {"agree": 3, "disagree": 0}, "on_each_pair's_order": {"agree": 0, "disagree": 1, "too_close_to_tell": 2}, "mean_difference": -0.00333, "mean_absolute_difference_as_percent_of_the_mean_size": 30.6, "mean_absolute_difference_in_changes_between_members_as_percent_of_their_mean_size": 180.0}, "RPBE against r²SCAN+rVV10": {"on_each_member's_sign": {"agree": 3, "disagree": 0}, "on_each_pair's_order": {"agree": 0, "disagree": 0, "too_close_to_tell": 3}, "mean_difference": -0.01, "mean_absolute_difference_as_percent_of_the_mean_size": 19.4, "mean_absolute_difference_in_changes_between_members_as_percent_of_their_mean_size": 120.0}}}, {"quantity": "the largest rise on the whole way from the reactants to the products, any desorption included, in eV", "methods_and_checks": ["Plane-wave PAW DFT on slabs in the DFT code, with no zero-point terms. A learned potential proposed the structures, r²SCAN+rVV10 converged them, and any other method is a single point on those. This sort of step missed our check against measurements. Against 3 measured activation energies of hydrides' and HCl's sticking on Si(001) and Ge(001), with zero-point terms added and the lowest of our mechanisms for each, r²SCAN+rVV10 was off by 0.33 eV on average (98% of their mean size), and too low in each. On the same structures the error was 0.26 eV (77%) in HSE06-D3(BJ), 0.21 eV (62%) in rev-vdW-DF2, 0.19 eV (57%) in RPBE. An apparent activation energy of sticking is only a rough measure of the saddle's energy from the gas. RPBE has no dispersion term, so can put a state that dispersion binds, as it does a large adsorbed molecule, far too high. The methods' agreement is therefore also counted without it."], "members": [{"member": "at two neighbouring rebonded atoms at a step's foot (bare Ge and bare Ge)", "r²SCAN+rVV10": 0.11, "HSE06-D3(BJ)": 0.16, "rev-vdW-DF2": 0.14, "RPBE": 0.13}, {"member": "at two neighbouring rebonded atoms at a step's foot (bare Si and bare Ge)", "r²SCAN+rVV10": 0.1, "HSE06-D3(BJ)": 0.16, "rev-vdW-DF2": 0.12, "RPBE": 0.09}, {"member": "at two neighbouring rebonded atoms at a step's foot (bare Si and bare Si)", "note": "Its own record lists a doubt.", "r²SCAN+rVV10": 0.15, "HSE06-D3(BJ)": 0.09, "rev-vdW-DF2": 0.09, "RPBE": 0.17}], "agreement": {"margin": 0.03, "all methods but RPBE": {"on_each_member's_sign": {"agree": 3, "disagree": 0}, "on_each_pair's_order": {"agree": 0, "disagree": 2, "too_close_to_tell": 1}}, "all methods": {"on_each_member's_sign": {"agree": 3, "disagree": 0}, "on_each_pair's_order": {"agree": 0, "disagree": 2, "too_close_to_tell": 1}}, "HSE06-D3(BJ) against r²SCAN+rVV10": {"on_each_member's_sign": {"agree": 3, "disagree": 0}, "on_each_pair's_order": {"agree": 0, "disagree": 2, "too_close_to_tell": 1}, "mean_difference": 0.0167, "mean_absolute_difference_as_percent_of_the_mean_size": 47.2, "mean_absolute_difference_in_changes_between_members_as_percent_of_their_mean_size": 240.0}, "rev-vdW-DF2 against r²SCAN+rVV10": {"on_each_member's_sign": {"agree": 3, "disagree": 0}, "on_each_pair's_order": {"agree": 0, "disagree": 1, "too_close_to_tell": 2}, "mean_difference": -0.00333, "mean_absolute_difference_as_percent_of_the_mean_size": 30.6, "mean_absolute_difference_in_changes_between_members_as_percent_of_their_mean_size": 180.0}, "RPBE against r²SCAN+rVV10": {"on_each_member's_sign": {"agree": 3, "disagree": 0}, "on_each_pair's_order": {"agree": 2, "disagree": 0, "too_close_to_tell": 1}, "mean_difference": 0.01, "mean_absolute_difference_as_percent_of_the_mean_size": 13.9, "mean_absolute_difference_in_changes_between_members_as_percent_of_their_mean_size": 60.0}}}, {"quantity": "the saddle's energy from the gas, in eV", "methods_and_checks": ["Plane-wave PAW DFT on slabs in the DFT code, with no zero-point terms. A learned potential proposed the structures, r²SCAN+rVV10 converged them, and any other method is a single point on those. This sort of step missed our check against measurements. Against 3 measured activation energies of hydrides' and HCl's sticking on Si(001) and Ge(001), with zero-point terms added and the lowest of our mechanisms for each, r²SCAN+rVV10 was off by 0.33 eV on average (98% of their mean size), and too low in each. On the same structures the error was 0.26 eV (77%) in HSE06-D3(BJ), 0.21 eV (62%) in rev-vdW-DF2, 0.19 eV (57%) in RPBE. An apparent activation energy of sticking is only a rough measure of the saddle's energy from the gas. RPBE has no dispersion term, so can put a state that dispersion binds, as it does a large adsorbed molecule, far too high. The methods' agreement is therefore also counted without it."], "members": [{"member": "at two neighbouring rebonded atoms at a step's foot (bare Ge and bare Ge)", "r²SCAN+rVV10": -0.18, "HSE06-D3(BJ)": -0.25, "rev-vdW-DF2": -0.31, "RPBE": 0.07}, {"member": "at two neighbouring rebonded atoms at a step's foot (bare Si and bare Ge)", "r²SCAN+rVV10": -0.26, "HSE06-D3(BJ)": -0.33, "rev-vdW-DF2": -0.44, "RPBE": -0.03}, {"member": "at two neighbouring rebonded atoms at a step's foot (bare Si and bare Si)", "note": "Its own record lists a doubt.", "r²SCAN+rVV10": -0.07, "HSE06-D3(BJ)": -0.24, "rev-vdW-DF2": -0.28, "RPBE": 0.17}], "agreement": {"margin": 0.03, "all methods but RPBE": {"on_each_member's_sign": {"agree": 3, "disagree": 0}, "on_each_pair's_order": {"agree": 2, "disagree": 0, "too_close_to_tell": 1}}, "all methods": {"on_each_member's_sign": {"agree": 0, "disagree": 2, "too_close_to_tell": 1}, "on_each_pair's_order": {"agree": 2, "disagree": 0, "too_close_to_tell": 1}}, "HSE06-D3(BJ) against r²SCAN+rVV10": {"on_each_member's_sign": {"agree": 3, "disagree": 0}, "on_each_pair's_order": {"agree": 2, "disagree": 0, "too_close_to_tell": 1}, "mean_difference": -0.103, "mean_absolute_difference_as_percent_of_the_mean_size": 60.8, "mean_absolute_difference_in_changes_between_members_as_percent_of_their_mean_size": 52.6}, "rev-vdW-DF2 against r²SCAN+rVV10": {"on_each_member's_sign": {"agree": 3, "disagree": 0}, "on_each_pair's_order": {"agree": 2, "disagree": 0, "too_close_to_tell": 1}, "mean_difference": -0.173, "mean_absolute_difference_as_percent_of_the_mean_size": 102.0, "mean_absolute_difference_in_changes_between_members_as_percent_of_their_mean_size": 42.1}, "RPBE against r²SCAN+rVV10": {"on_each_member's_sign": {"agree": 0, "disagree": 2, "too_close_to_tell": 1}, "on_each_pair's_order": {"agree": 3, "disagree": 0}, "mean_difference": 0.24, "mean_absolute_difference_as_percent_of_the_mean_size": 141.2, "mean_absolute_difference_in_changes_between_members_as_percent_of_their_mean_size": 10.5}}}, {"quantity": "the adsorption energy, in eV", "methods_and_checks": ["Plane-wave PAW DFT on slabs in the DFT code, with no zero-point terms. A learned potential proposed the structures, r²SCAN+rVV10 converged them, and any other method is a single point on those. This sort of step missed our check against measurements. Against 3 measured activation energies of hydrides' and HCl's sticking on Si(001) and Ge(001), with zero-point terms added and the lowest of our mechanisms for each, r²SCAN+rVV10 was off by 0.33 eV on average (98% of their mean size), and too low in each. On the same structures the error was 0.26 eV (77%) in HSE06-D3(BJ), 0.21 eV (62%) in rev-vdW-DF2, 0.19 eV (57%) in RPBE. An apparent activation energy of sticking is only a rough measure of the saddle's energy from the gas. RPBE has no dispersion term, so can put a state that dispersion binds, as it does a large adsorbed molecule, far too high. The methods' agreement is therefore also counted without it."], "members": [{"member": "at two neighbouring rebonded atoms at a step's foot (bare Ge and bare Ge)", "r²SCAN+rVV10": -0.29, "HSE06-D3(BJ)": -0.41, "rev-vdW-DF2": -0.45, "RPBE": -0.06}, {"member": "at two neighbouring rebonded atoms at a step's foot (bare Si and bare Ge)", "r²SCAN+rVV10": -0.36, "HSE06-D3(BJ)": -0.48, "rev-vdW-DF2": -0.55, "RPBE": -0.12}, {"member": "at two neighbouring rebonded atoms at a step's foot (bare Si and bare Si)", "note": "Its own record lists a doubt.", "r²SCAN+rVV10": -0.22, "HSE06-D3(BJ)": -0.33, "rev-vdW-DF2": -0.24, "RPBE": 0.12}], "agreement": {"margin": 0.03, "all methods but RPBE": {"on_each_member's_sign": {"agree": 3, "disagree": 0}, "on_each_pair's_order": {"agree": 3, "disagree": 0}}, "all methods": {"on_each_member's_sign": {"agree": 2, "disagree": 1}, "on_each_pair's_order": {"agree": 3, "disagree": 0}}, "HSE06-D3(BJ) against r²SCAN+rVV10": {"on_each_member's_sign": {"agree": 3, "disagree": 0}, "on_each_pair's_order": {"agree": 3, "disagree": 0}, "mean_difference": -0.117, "mean_absolute_difference_as_percent_of_the_mean_size": 40.2, "mean_absolute_difference_in_changes_between_members_as_percent_of_their_mean_size": 7.1}, "rev-vdW-DF2 against r²SCAN+rVV10": {"on_each_member's_sign": {"agree": 3, "disagree": 0}, "on_each_pair's_order": {"agree": 3, "disagree": 0}, "mean_difference": -0.123, "mean_absolute_difference_as_percent_of_the_mean_size": 42.5, "mean_absolute_difference_in_changes_between_members_as_percent_of_their_mean_size": 121.4}, "RPBE against r²SCAN+rVV10": {"on_each_member's_sign": {"agree": 2, "disagree": 1}, "on_each_pair's_order": {"agree": 3, "disagree": 0}, "mean_difference": 0.27, "mean_absolute_difference_as_percent_of_the_mean_size": 93.1, "mean_absolute_difference_in_changes_between_members_as_percent_of_their_mean_size": 78.6}}}, {"quantity": "the reaction energy, in eV", "methods_and_checks": ["Plane-wave PAW DFT on slabs in the DFT code, with no zero-point terms. A learned potential proposed the structures, r²SCAN+rVV10 converged them, and any other method is a single point on those. This sort of step missed our check against measurements. Against 3 measured activation energies of hydrides' and HCl's sticking on Si(001) and Ge(001), with zero-point terms added and the lowest of our mechanisms for each, r²SCAN+rVV10 was off by 0.33 eV on average (98% of their mean size), and too low in each. On the same structures the error was 0.26 eV (77%) in HSE06-D3(BJ), 0.21 eV (62%) in rev-vdW-DF2, 0.19 eV (57%) in RPBE. An apparent activation energy of sticking is only a rough measure of the saddle's energy from the gas. RPBE has no dispersion term, so can put a state that dispersion binds, as it does a large adsorbed molecule, far too high. The methods' agreement is therefore also counted without it."], "members": [{"member": "at two neighbouring rebonded atoms at a step's foot (bare Ge and bare Ge)", "r²SCAN+rVV10": -2.11, "HSE06-D3(BJ)": -2.25, "rev-vdW-DF2": -1.97, "RPBE": -1.59}, {"member": "at two neighbouring rebonded atoms at a step's foot (bare Si and bare Ge)", "r²SCAN+rVV10": -2.4, "HSE06-D3(BJ)": -2.53, "rev-vdW-DF2": -2.33, "RPBE": -1.94}, {"member": "at two neighbouring rebonded atoms at a step's foot (bare Si and bare Si)", "note": "Its own record lists a doubt.", "r²SCAN+rVV10": -2.62, "HSE06-D3(BJ)": -2.75, "rev-vdW-DF2": -2.6, "RPBE": -2.21}], "agreement": {"margin": 0.03, "all methods but RPBE": {"on_each_member's_sign": {"agree": 3, "disagree": 0}, "on_each_pair's_order": {"agree": 3, "disagree": 0}}, "all methods": {"on_each_member's_sign": {"agree": 3, "disagree": 0}, "on_each_pair's_order": {"agree": 3, "disagree": 0}}, "HSE06-D3(BJ) against r²SCAN+rVV10": {"on_each_member's_sign": {"agree": 3, "disagree": 0}, "on_each_pair's_order": {"agree": 3, "disagree": 0}, "mean_difference": -0.133, "mean_absolute_difference_as_percent_of_the_mean_size": 5.6, "mean_absolute_difference_in_changes_between_members_as_percent_of_their_mean_size": 2.0}, "rev-vdW-DF2 against r²SCAN+rVV10": {"on_each_member's_sign": {"agree": 3, "disagree": 0}, "on_each_pair's_order": {"agree": 3, "disagree": 0}, "mean_difference": 0.0767, "mean_absolute_difference_as_percent_of_the_mean_size": 3.2, "mean_absolute_difference_in_changes_between_members_as_percent_of_their_mean_size": 23.5}, "RPBE against r²SCAN+rVV10": {"on_each_member's_sign": {"agree": 3, "disagree": 0}, "on_each_pair's_order": {"agree": 3, "disagree": 0}, "mean_difference": 0.463, "mean_absolute_difference_as_percent_of_the_mean_size": 19.5, "mean_absolute_difference_in_changes_between_members_as_percent_of_their_mean_size": 21.6}}}]}